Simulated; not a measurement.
{"formula": "Al2CrO5", "space_group": "C2/c", "property": "band gap", "method": {"name": "HSE06, without phonons or spin–orbit coupling", "program": "dft", "known_error": "In our tests on 44 magnetic insulators of 3d metals, HSE06 missed the measured gap, mostly an edge of absorption, by 0.7 eV on average, and was usually too wide."}, "notes": ["The least direct gap is taken within one spin.", "HSE06's band edges were sought on its k-mesh, at points where the ground state's bands lie at or near their edges, and where its own levels pointed to a narrower gap. So a place that symmetry doesn't fix is usually taken from those bands, and is only rough.", "Coordinates of k are in the reciprocal axes of the conventional cell.", "The remaining notes are on the crystal's structure and ground state.", "r²SCAN+U can choose the wrong magnetic order, or give one to a crystal that really has none."], "caution": "The crystal's structure or ground state is in some doubt; see the notes after the results.", "structure": {"cell": {"a": 9.45, "b": 4.896, "c": 6.751, "beta": 111.66}, "sites": [["Al", "8f", 0.1286, 0.4882, 0.2156], ["Cr", "4a", 0, 0, 0], ["O", "4e", 0, 0.8012, 0.25], ["O", "8f", 0.0843, 0.3472, 0.4467], ["O", "8f", 0.1882, 0.1505, 0.1543]], "relaxed_in": "r²SCAN+U (U = 1 eV on Cr)", "starting_structure": "a calculated one from the Alexandria database"}, "values": {"band_gap_eV": 2.12, "gap_type": "indirect", "valence_top_at": "near k = (0.42, 0.48, −0.36)", "conduction_bottom_at": "near k = (0.17, 0, 0.25)", "least_direct_gap_eV": 2.21, "least_direct_gap_at": "near k = (0.48, 0.5, −0.37)", "sizes_of_the_largest_moments_within_atomic_spheres_μB": {"Cr": 1.73}}, "ground_state": {"method": "r²SCAN+U", "program": "dft", "energy_above_hull_meV_per_atom": 50, "band_gap_eV": 0.63, "magnetic_order": "ferromagnetic", "kind_of_order_is_decided_in_this_method": false}, "notes_on_the_results": {"notes": ["Both edges belong to the majority spin.", "The remaining notes are on the crystal's structure and ground state.", "The magnetic order is undecided, since the lowest states are too close to rank with confidence.", "The gap depends on the order: in r²SCAN+U and on the same k-points, another state, with opposed spins and no net moment, has a gap that is 0.25 eV wider."]}, "run_times": {"this_property": ["HSE06 single point with band energies (16 atoms, 60 k-points, bands at 7 k-points, spin-polarised): 37 s on 16 vCPUs (AMD EPYC)."]}}